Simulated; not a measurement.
{"formula": "Cd4Te3O11(TeO3)", "space_group": "P-1", "property": "orbital make-up of the electronic states", "method": {"name": "r²SCAN, with Löwdin's projections of the states", "program": "our DFT code", "known_error": "In our tests on 61 crystals, our DFT code and VASP agreed within 0.05 eV on a centre and 1 point on a share nine times in ten, but another choice of orbitals often changes a share by 10 to 60% of itself, and typically moves a centre by 0.1 eV, or by 0.3 for an early metal's d and 0.7 for a metal's p."}, "notes": ["Our DFT code projects the states on free atoms' orbitals, made orthogonal by Löwdin's method, and our own script averages over energy, so counts and shares are approximate.", "A shell's centre is the mean energy of the middle 80% of its filled states, over all its element's atoms, and its marks are the means around their 10% and 90% points. Its count includes its share of the bonds, so a formally empty shell has one too.", "What a shell has below the lowest energy that is counted, as in the 2s bands of N, O and F, is left out, so its count can be short.", "In our tests against measurement (in arXiv:1505.05245 and arXiv:2007.11150), r²SCAN put the d states of Zn and Cd 1.6 to 3.2 eV too high.", "Energies are from the valence-band top, and states are counted down to −12 eV, or −17 for Cd 4d and Te 5s. A shell may have gaps between its marks, so its centre is a mean and needn't be a level. Weight in a distant band can pull a mark far out, and the centre too.", "The shares of the highest filled and the lowest empty state are means over any states that are degenerate with them. Those within 0.3 eV can differ, since a flatter band nearby can outweigh that state.", "The rest of the states lies in shells that aren't named, such as most elements' outer s, or in no orbital, as between the atoms. Most metals' empty p shells aren't projected on, so their neighbours' counts and shares take in part of that weight.", "These states are calculated without spin–orbit coupling, which would split Te 5p.", "The remaining notes are on the crystal's structure and ground state.", "The gap in r²SCAN is typically 20 to 30% too narrow, by our tests."], "values": {"filled_shells": {"Cd 4d": {"electrons_per_atom": 9.9, "centre_eV": -6.05, "lower_mark_eV": -6.7, "upper_mark_eV": -4.2}, "Te 5s": {"electrons_per_atom": 1.0, "centre_eV": -8.69, "lower_mark_eV": -10.9, "upper_mark_eV": -1.8}, "Te 5p": {"electrons_per_atom": 1.6, "centre_eV": -4.69, "lower_mark_eV": -7.5, "upper_mark_eV": -1.7}, "O 2p": {"electrons_per_atom": 5.1, "centre_eV": -2.54, "lower_mark_eV": -6.4, "upper_mark_eV": -0.5}}, "shares_within_0.3_eV_of_the_valence_band_top_percent": {"O 2p": 89, "Cd 4d": 7, "Te 5s": 1, "Te 5p": 1, "the rest": 2}, "shares_within_0.3_eV_of_the_conduction_band_bottom_percent": {"O 2p": 35, "Te 5s": 22, "Te 5p": 11, "Cd 4d": 1, "the rest": 31}, "shares_of_the_highest_filled_state_percent": {"O 2p": 90, "Cd 4d": 8, "the rest": 1}, "shares_of_the_lowest_empty_state_percent": {"O 2p": 33, "Te 5s": 21, "Te 5p": 14, "the rest": 31}}, "structure": {"cell": {"a": 7.446, "b": 8.353, "c": 10.022, "alpha": 87.05, "beta": 78.87, "gamma": 77.19}, "sites": [["Cd", "1a", 0, 0, 0], ["Cd", "1d", 0.5, 0, 0], ["Cd", "2i", 0.1901, 0.347, 0.8917], ["Cd", "2i", 0.2567, 0.4908, 0.4921], ["Cd", "2i", 0.3082, 0.6252, 0.1131], ["Te", "2i", 0.042, 0.1673, 0.6462], ["Te", "2i", 0.1198, 0.2695, 0.2337], ["Te", "2i", 0.3762, 0.7237, 0.7732], ["Te", "2i", 0.44, 0.8986, 0.3488], ["O", "2i", 0.0036, 0.8213, 0.1621], ["O", "2i", 0.043, 0.3551, 0.4103], ["O", "2i", 0.0623, 0.4647, 0.1331], ["O", "2i", 0.1144, 0.8036, 0.7561], ["O", "2i", 0.1999, 0.6917, 0.342], ["O", "2i", 0.206, 0.1538, 0.067], ["O", "2i", 0.2114, 0.0512, 0.3253], ["O", "2i", 0.2308, 0.2896, 0.6443], ["O", "2i", 0.3181, 0.8456, 0.9353], ["O", "2i", 0.3588, 0.3319, 0.2229], ["O", "2i", 0.3673, 0.5322, 0.8882], ["O", "2i", 0.4113, 0.9368, 0.6678], ["O", "2i", 0.43, 0.6125, 0.6083], ["O", "2i", 0.4958, 0.1831, 0.827]], "relaxed_in": "r²SCAN", "starting_structure": "a measured one from the Crystallography Open Database"}, "ground_state": {"method": "r²SCAN", "program": "our DFT code", "energy_above_hull_meV_per_atom": 0, "magnetic_order": "none"}, "run_times": {"this_property": ["Our DFT code, r²SCAN single point with density of states (44 atoms, 36 k-points, 336-point k-mesh for the density of states): 3.4 min on 16 vCPUs (AMD EPYC)."]}}